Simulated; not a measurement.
{"formula": "MnScInS3", "space_group": "Pnma", "property": "magnetic ground state among collinear orders", "method": {"name": "r²SCAN", "program": "dft", "known_error": "On insulators without a U in our tests, it told rightly whether a magnet has a net moment or is an antiferromagnet in 124 of 135, missed measured ordered moments by 0.4 μB on average, and gave an order to 9 of 22 that really have none. Its competing phases and elements may have used any of our builds. Put on one zero, their energies agreed within 0.13 meV per atom in nine of ten, but about one magnetic run in fifty ended in another state."}, "notes": ["The moments are spins alone, and a site's is that within a sphere whose radius is about 0.4 of its atom's shortest bond."], "caution": "Some of these results are doubtful; see the notes after them.", "values": {"magnetic_order": "antiferromagnetic", "kind_of_order_is_decided_in_this_method": true, "net_moment_μB_per_formula_unit": 0.0, "site_moments_μB": {"Mn": [4.1, -4.1]}, "list_of_orders": [{"order": "the ground state's order (spins opposed in all of the Mn–Mn pairs at 3.75 Å, none at 5.69 Å and half at 6.16 Å)", "energy_meV_per_magnetic_atom": -77}, {"order": "spins opposed in all of the Mn–Mn pairs at 3.75 Å, half at 5.69 Å and half at 6.16 Å", "energy_meV_per_magnetic_atom": -72}, {"order": "spins opposed in all of the Mn–Mn pairs at 3.75 Å, all at 5.69 Å and half at 6.16 Å", "energy_meV_per_magnetic_atom": -68}, {"order": "spins opposed in none of the Mn–Mn pairs at 3.75 Å, all at 5.69 Å and all at 6.16 Å", "energy_meV_per_magnetic_atom": -31}, {"order": "parallel spins", "energy_meV_per_magnetic_atom": 0}]}, "structure": {"cell": {"a": 8.94, "b": 3.739, "c": 15.248}, "sites": [["Mn", "4c", 0.2303, 0.25, 0.1369], ["Sc", "4c", 0.3436, 0.25, 0.4387], ["In", "4c", -0.0031, 0.25, 0.6644], ["S", "4c", 0.2067, 0.25, 0.2927], ["S", "4c", 0.3259, 0.25, 0.9894], ["S", "4c", 0.4569, 0.25, 0.6017]], "relaxed_in": "r²SCAN", "starting_structure": "a calculated one from the Open Quantum Materials Database"}, "ground_state": {"method": "r²SCAN", "program": "dft", "energy_above_hull_meV_per_atom": 79}, "notes_on_the_results": {"notes": ["By their coarse meshes of k-points, the list's energies can be several meV off.", "Spins are opposed in all of the Mn–Mn pairs at 3.74 Å. The spins form (010) layers 1.9 Å apart, two up and two down.", "This is the lowest state found from ten collinear starts. The list's distances and energies, per Mn, are from rougher runs with fewer k-points, on the structure relaxed from parallel spins. With the two compared states relaxed and with the full k-points, this state lies 86 meV per Mn below parallel spins. The list leaves out further states, from −21 up.", "Without a U, the gap in r²SCAN of a compound with moments on an open d shell can be several times too narrow."]}}